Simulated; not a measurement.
{"formula": "K3ZnB5O10", "space_group": "P2_1/c", "property": "Bader charges", "method": {"name": "r²SCAN, with Bader's analysis of the density", "program": "our DFT code", "known_error": "In our tests on over 100 crystals, our DFT code's and VASP's mean charges of an element differed by 0.01 e in the median, and by about 0.3 e at most, in perchlorates, where our DFT code's match a calculation with all the electrons."}, "notes": ["Sites are numbered by element in the order of the structure's list, and are given only where an element's atoms differ by 0.05 e or more.", "A Bader charge is not an oxidation state: in a salt it's usually smaller, and in an alloy it also counts how the atoms share the space.", "Our own script averages the atoms' charges, and gives any maximum of the density on a bond between two like atoms of a non-metal or metalloid to those atoms.", "The remaining notes are on the crystal's structure and ground state.", "The gap in r²SCAN is typically 20 to 30% too narrow, by our tests."], "values": {"mean_charges_e": {"K": 0.88, "Zn": 1.36, "B": 2.41, "O": -1.6}, "charges_of_unlike_sites_e": {"O1": -1.56, "O2": -1.65, "O3": -1.64, "O4": -1.65, "O5": -1.54, "O6": -1.55, "O7": -1.53, "O8": -1.64, "O9": -1.64, "O10": -1.64}, "mean_basin_volumes_Å3": {"K": 19.9, "Zn": 11.3, "B": 1.7, "O": 17.1}}, "structure": {"cell": {"a": 7.688, "b": 19.146, "c": 8.062, "beta": 121.58}, "sites": [["K", "4e", 0.1581, 0.0789, 0.0123], ["K", "4e", 0.1775, 0.0625, 0.4647], ["K", "4e", 0.2643, 0.7455, 0.2234], ["Zn", "4e", 0.3283, 0.6064, 0.0041], ["B", "4e", 0.0743, 0.1973, 0.694], ["B", "4e", 0.325, 0.5767, 0.6602], ["B", "4e", 0.326, 0.5783, 0.3542], ["B", "4e", 0.3396, 0.2114, 0.3268], ["B", "4e", 0.4421, 0.1607, 0.8723], ["O", "4e", 0.1223, 0.6807, 0.8912], ["O", "4e", 0.1312, 0.2313, 0.222], ["O", "4e", 0.2226, 0.1468, 0.7565], ["O", "4e", 0.2468, 0.5527, 0.467], ["O", "4e", 0.2517, 0.5551, 0.172], ["O", "4e", 0.2588, 0.548, 0.7697], ["O", "4e", 0.3915, 0.1438, 0.3532], ["O", "4e", 0.4615, 0.6308, 0.7271], ["O", "4e", 0.4744, 0.6286, 0.4352], ["O", "4e", 0.4815, 0.2358, 0.8967]], "relaxed_in": "r²SCAN", "starting_structure": "a calculated one from the Materials Project"}, "ground_state": {"method": "r²SCAN", "program": "our DFT code", "energy_above_hull_meV_per_atom": 3, "magnetic_order": "none"}, "run_times": {"this_property": ["Our DFT code, r²SCAN single point with Bader charges (76 atoms, 40 k-points): 85 s on 16 vCPUs (AMD EPYC)."]}}